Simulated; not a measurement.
{"formula": "Ti9Se2", "space_group": "Pbam", "property": "core-level shift in X-ray photoemission", "of": {"line": "Se 3d", "reference": "2H-NbSe₂, in space group 194"}, "method": {"name": "r²SCAN without spin–orbit coupling, with a core electron lifted to the Fermi level on one atom in a supercell of 132 atoms, and the valence electrons relaxed (ΔSCF). Our own script subtracts the reference crystal's result", "program": "VASP 6.6.1", "known_error": "Our only tests on magnets were ten lines of Fe, Co, Ni, NiO, Co₃Sn₂S₂, CuBi₂O₄ and VN (to which r²SCAN gives moments), of which divalent Cu's lay 1.5 eV below the measured one, and the others from 0.7 below to 0.4 above, while in ionic oxides without moments most lines were about 1 eV too high."}, "notes": ["The spins were started in the crystal's antiferromagnetic order. The reference, 2H-NbSe₂, is calculated with no moments allowed, so any shift includes what the moments themselves do.", "A positive shift is a higher binding energy than the reference's. The initial-state part is from the level's depth in the ground state, and the screening part is positive where the hole is screened less well than in the reference. Satellites, vibrations and surfaces are left out.", "The level's depth is from the crystal's own cell, and the screening part from two runs of the supercell with the same settings, with the hole and without. There the hole's atom is a species of its own, and the others may have softer PAW files.", "The reference was calculated at its measured structure.", "The remaining notes are on the crystal's structure and ground state.", "r²SCAN can give a metal moments that are too large, or that the real one lacks, and can choose the wrong order."], "values": {"binding_energy_from_the_fermi_level_eV": 55.5, "binding_energy_shift_eV": 2.4, "initial_state_part_eV": 2.16, "screening_part_eV": 0.25, "counted_from": "the Fermi level", "reference_counted_from": "the Fermi level"}, "structure": {"cell": {"a": 6.856, "b": 15.548, "c": 3.439}, "sites": [["Ti", "2a", 0, 0, 0], ["Ti", "4g", 0.1092, 0.4203, 0], ["Ti", "4g", 0.2195, 0.2095, 0], ["Ti", "4h", 0.0992, 0.8599, 0.5], ["Ti", "4h", 0.2165, 0.5555, 0.5], ["Se", "4h", 0.0159, 0.3019, 0.5]], "relaxed_in": "r²SCAN", "starting_structure": "a calculated one from the Materials Project"}, "ground_state": {"method": "r²SCAN", "program": "our DFT code", "energy_above_hull_meV_per_atom": 8, "magnetic_order": "antiferromagnetic"}, "run_times": {"this_property": ["VASP, r²SCAN ground state with its core levels, 2 runs: 56 s (6 atoms, 784 k-points) and 3.7 h (44 atoms, 144 k-points, spin-polarised) on 16 vCPUs (AMD EPYC).", "VASP, r²SCAN ΔSCF core-level binding energy from a ground state and a core-hole run, 2 runs: 11 min (54 atoms, 3×3×3 k-mesh) and 3.0 h (132 atoms, 16 k-points, spin-polarised) on 16 vCPUs.", "Together these used 110 vCPU-hours.", "Its runs, timed or not, include those on its reference."]}}